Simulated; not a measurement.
{"formula": "MnWO4", "space_group": "P2/c", "property": "the elastic constants, and the bulk, shear and Young's moduli", "method": {"name": "small strains, starting from the crystal as relaxed in PBE+U (U = 3.9 eV on Mn and 6.2 eV on W)", "program": "our DFT code", "run_in": "PBE+U", "as_run": ["Our DFT code strained the relaxed crystal, in PBE+U."], "in_general": "The cell is strained slightly along each independent direction, its atoms are relaxed, and the elastic constants are read from the stresses, in the ground state's own method and magnetic order. The moduli are Hill's means for a dense polycrystal at 0 K. They say how a perfect crystal gives at first, and nothing of when it yields or breaks. Our DFT code, VASP or ABINIT gives the forces and stresses, and our own scripts fit the constants to them. Outside our DFT code they also relax the atoms, and they correct VASP's stress for its cutoff."}, "notes": ["Our DFT code strained the relaxed crystal, in PBE+U."], "values": {"bulk_modulus_in_GPa": 122, "shear_modulus_in_GPa": 46, "Young's_modulus_in_GPa": 122}, "structure": {"cell": {"a": 4.895, "b": 5.866, "c": 5.059, "beta": 91.27}, "sites": [["Mn", "2e", 0, 0.1828, 0.25], ["W", "2f", 0.5, 0.6776, 0.25], ["O", "4g", 0.2494, 0.13, 0.6064], ["O", "4g", 0.2924, 0.3971, 0.0578]], "relaxed_in": "PBE+U (U = 3.9 eV on Mn and 6.2 eV on W)", "starting_structure": "a measured one from the Crystallography Open Database"}, "notes_on_the_results": {"notes": ["Elastic constants in GPa (atoms relaxed under strains of about 1%, x along a and y in the plane of a and b): C₁₁ = 186, C₁₂ = 83.7, C₁₃ = 97.0, C₂₂ = 161, C₂₃ = 86.2, C₃₃ = 241, C₄₄ = 55.3, C₅₅ = 61.9, C₆₆ = 24.7, C₁₅ = 8.5, C₂₅ = −2.9, C₃₅ = 15.2, C₄₆ = −11.0.", "A polycrystal, by Hill's mean: bulk modulus 122 GPa, shear modulus 45.7 GPa, Young's modulus 122 GPa, Poisson's ratio 0.33."]}, "run_times": {"this_calculation": ["Our DFT code, PBE+U relaxation in a fixed cell for the elastic constants, 9 runs (12 atoms, 150 k-points, spin-polarised): from 28 s (6 steps) to 2.0 min (9 steps) on 16 vCPUs, summing to 8.4 min."]}}